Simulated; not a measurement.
{"material": "amorphous Si₀.₈Ge₀.₂O₂ on 4H-SiC", "family": "amorphous insulators on GaN and silicon carbide", "design": {"channel": "4H-SiC", "host": "Si", "guest": "Ge", "share": 0.2, "nitrogen": 0}, "what": "one cell of amorphous Si₀.₈Ge₀.₂O₂", "formula": "Ge8O80Si32", "method": "Quenched from the melt with the learned potential PET-MAD, which also gave the vibrations, and relaxed with its cell in r²SCAN (our DFT code). The gap with vibrations is from one snapshot, so its difference from the gap at rest is noisy. A gap is at Γ. It passes over one filled level for every 20 anions, and up to as many empty ones that are spread over fewer than ten atoms. The optical permittivity is from r²SCAN in VASP.", "check_against_measurements": {"summary": "Barriers for holes were compared with 18 photoemission values from three groups, mostly of simple oxides on GaN. A change of insulator within one group's values was 0.63 eV off, against 1.03 eV for predicting no change, but among the metal oxides alone it was hardly better than predicting no change. Barriers for electrons failed the same check (1.6 eV off, no better than no change), and oxynitrides, the interface's own dipole and the other properties are unchecked.", "properties": {"barrier for holes": {"bar": "missed, with an error in a change of 0.63 eV, where 0.5 was allowed and predicting no change gives 1.03", "least_change_taken_as_resolved": "0.65 eV"}}, "failed": {"barrier for electrons": "an error in a change of 1.63 eV, against a bar of 0.50 and 1.60 for predicting no change"}}, "known_limit": "Against 12 measured cases on GaN and SiC, ten of this method's conduction edges were within about 0.8 eV, as often high as low. MgO's was about 3 eV too low, and that of an oxide of Al and Ti 1.5 eV too high. So a change in the barrier for electrons between insulators was no better than predicting none.", "caveats": ["By our own rule, a cell is partly crystallised if its cations' strongest Bragg peak is over half a perfect crystal's. Glassy ones have 0.15 to 0.4 of it, and some lie between.", "The hybrid's gaps of these glasses can miss those of real films by about 2 eV either way. Silica's is 9.9 eV against a measured 8.9 (Afanas'ev and Stesmans, 2000), and MgO's barriers on GaN are 2.3 eV for holes and 0.1 for electrons, against a measured 1.2 and 2.8 (Supardan and colleagues, 2019)."], "quench_ps": 13.8, "partly_crystallised": false, "density_g_cm3": 2.469, "optical_permittivity_zz": 2.16, "gap_ev": {"r2scan": 4.753, "hse06": 5.957, "dielectric_dependent_pbe0": 9.026, "dielectric_dependent_pbe0_with_vibrations": 8.346}, "cations": {"Ge": {"anions_around": 4.0, "median_bond_angstrom": 1.747}, "Si": {"anions_around": 4.031, "median_bond_angstrom": 1.624}}, "largest_force_left_ev_angstrom": 0.063, "structure_from_learned_potential": {"lattice_angstrom": [[12.187, 0.0, 0.0], [0.0, 12.187, 0.0], [0.0, 0.0, 12.187]], "sites_fractional": [["Ge", 0.7147, 0.6651, 0.4959], ["O", 0.3931, 0.1599, 0.1189], ["Si", 0.8373, 0.3357, 0.1596], ["O", 0.4509, 0.1847, 0.5187], ["O", 0.2904, 0.0822, 0.621], ["O", 0.7999, 0.7988, 0.8492], ["O", 0.7721, 0.6376, 0.9758], ["Si", 0.4516, 0.2418, 0.3976], ["O", 0.093, 0.3315, 0.9671], ["Ge", 0.0748, 0.4457, 0.3892], ["O", 0.3447, 0.2673, 0.6989], ["O", 0.2518, 0.6532, 0.6123], ["O", 0.3609, 0.0241, 0.2612], ["O", 0.1453, 0.8132, 0.3882], ["Si", 0.3808, 0.9287, 0.3452], ["O", 0.4903, 0.1288, 0.9433], ["O", 0.8838, 0.3312, 0.033], ["O", 0.0798, 0.8851, 0.1913], ["O", 0.533, 0.9398, 0.8491], ["O", 0.7994, 0.1689, 0.6696], ["O", 0.7515, 0.1265, 0.3122], ["O", 0.9626, 0.7639, 0.9857], ["O", 0.6875, 0.67, 0.637], ["O", 0.3906, 0.5622, 0.4717], ["O", 0.4856, 0.3853, 0.813], ["Ge", 0.0158, 0.7785, 0.4458], ["Si", 0.2268, 0.3975, 0.2009], ["O", 0.9299, 0.6367, 0.8153], ["Ge", 0.8513, 0.2188, 0.3567], ["Si", 0.5887, 0.6107, 0.7036], ["Si", 0.2236, 0.0158, 0.5303], ["O", 0.3154, 0.4576, 0.2821], ["Si", 0.1713, 0.9528, 0.1192], ["O", 0.14, 0.1036, 0.4741], ["O", 0.5999, 0.2678, 0.6611], ["O", 0.2778, 0.3896, 0.8673], ["Si", 0.8216, 0.4609, 0.3609], ["Si", 0.081, 0.9641, 0.715], ["O", 0.3454, 0.4745, 0.673], ["O", 0.7143, 0.2849, 0.1708], ["O", 0.5852, 0.7689, 0.979], ["Si", 0.0195, 0.1586, 0.7438], ["Si", 0.6981, 0.2194, 0.7398], ["O", 0.9367, 0.1641, 0.4563], ["Si", 0.5951, 0.3778, 0.7394], ["O", 0.1497, 0.5365, 0.4699], ["O", 0.1087, 0.4403, 0.2521], ["O", 0.8274, 0.4545, 0.2254], ["Si", 0.3058, 0.764, 0.1783], ["O", 0.0587, 0.8639, 0.7959], ["Ge", 0.8125, 0.8933, 0.4461], ["O", 0.0957, 0.3152, 0.4451], ["O", 0.9541, 0.9112, 0.445], ["O", 0.3089, 0.9507, 0.4559], ["Ge", 0.0244, 0.5316, 0.8082], ["Si", 0.1875, 0.4267, 0.9577], ["Si", 0.6022, 0.8236, 0.3405], ["Si", 0.5758, 0.8989, 0.9693], ["Si", 0.6381, 0.6485, 0.9622], ["Si", 0.8202, 0.038, 0.6552], ["O", 0.2309, 0.2678, 0.1889], ["O", 0.9051, 0.9786, 0.9177], ["Si", 0.4918, 0.089, 0.0717], ["Si", 0.3602, 0.3801, 0.7647], ["Si", 0.7897, 0.9282, 0.8749], ["O", 0.766, 0.9688, 0.7509], ["O", 0.9591, 0.2118, 0.8477], ["O", 0.0809, 0.5271, 0.6776], ["O", 0.5118, 0.915, 0.3717], ["O", 0.7372, 0.5486, 0.4162], ["O", 0.4711, 0.0952, 0.7199], ["O", 0.1275, 0.537, 0.9078], ["O", 0.6037, 0.1108, 0.1408], ["O", 0.508, 0.5484, 0.2873], ["O", 0.6554, 0.1258, 0.8203], ["O", 0.2751, 0.8691, 0.1023], ["O", 0.9198, 0.2608, 0.2361], ["O", 0.788, 0.339, 0.407], ["O", 0.6061, 0.4844, 0.6655], ["Si", 0.3943, 0.1617, 0.6359], ["O", 0.0435, 0.2277, 0.6347], ["O", 0.1198, 0.0767, 0.777], ["Si", 0.1006, 0.7764, 0.2656], ["Si", 0.3005, 0.1478, 0.2171], ["O", 0.1172, 0.9616, 0.9964], ["O", 0.5872, 0.5795, 0.0648], ["O", 0.9415, 0.4917, 0.4091], ["O", 0.4608, 0.3736, 0.4161], ["O", 0.8289, 0.7541, 0.4904], ["O", 0.6038, 0.7345, 0.4401], ["O", 0.6049, 0.6147, 0.8364], ["O", 0.7741, 0.9936, 0.5412], ["O", 0.5886, 0.7579, 0.2252], ["O", 0.2367, 0.4509, 0.0773], ["O", 0.3923, 0.6802, 0.1244], ["O", 0.0404, 0.7041, 0.5648], ["O", 0.1898, 0.7001, 0.2032], ["Si", 0.9667, 0.3233, 0.9277], ["Si", 0.6535, 0.1844, 0.2374], ["O", 0.4986, 0.9534, 0.0618], ["O", 0.7219, 0.8875, 0.3379], ["O", 0.942, 0.4186, 0.8386], ["O", 0.1434, 0.9333, 0.6045], ["Si", 0.5331, 0.0725, 0.832], ["O", 0.9872, 0.7183, 0.312], ["Si", 0.4163, 0.4863, 0.3636], ["Si", 0.3662, 0.5843, 0.6008], ["Si", 0.1305, 0.6063, 0.5817], ["Ge", 0.0157, 0.888, 0.9347], ["O", 0.3413, 0.2057, 0.3374], ["O", 0.4684, 0.6488, 0.6603], ["O", 0.5595, 0.2137, 0.3248], ["O", 0.1939, 0.0726, 0.166], ["O", 0.701, 0.9486, 0.9702], ["Ge", 0.5194, 0.6397, 0.1779], ["O", 0.3525, 0.808, 0.2945], ["O", 0.7085, 0.3379, 0.8051], ["Si", 0.8676, 0.7034, 0.9102], ["Si", 0.057, 0.2035, 0.5008], ["O", 0.9572, 0.0374, 0.6831]]}, "structure_after_r2scan": {"lattice_angstrom": [[12.431, 0.131, 0.063], [0.131, 12.689, -0.362], [0.063, -0.362, 11.778]], "sites_fractional": [["Ge", 0.7099, 0.6647, 0.5025], ["O", 0.3874, 0.156, 0.1119], ["Si", 0.8333, 0.3369, 0.1582], ["O", 0.4568, 0.1935, 0.5134], ["O", 0.2816, 0.1096, 0.6052], ["O", 0.8155, 0.8067, 0.8404], ["O", 0.7739, 0.6673, 0.9828], ["Si", 0.4536, 0.2497, 0.3931], ["O", 0.0904, 0.3338, 0.9543], ["Ge", 0.0691, 0.4337, 0.3948], ["O", 0.3622, 0.2621, 0.7125], ["O", 0.2513, 0.6353, 0.6279], ["O", 0.3853, 0.0351, 0.2634], ["O", 0.1576, 0.8031, 0.4026], ["Si", 0.3907, 0.9388, 0.3418], ["O", 0.4752, 0.1194, 0.9252], ["O", 0.8832, 0.3398, 0.0309], ["O", 0.0943, 0.8863, 0.2106], ["O", 0.5389, 0.9359, 0.8314], ["O", 0.7952, 0.1655, 0.671], ["O", 0.7454, 0.1357, 0.297], ["O", 0.9645, 0.7821, 0.9902], ["O", 0.6777, 0.6612, 0.6451], ["O", 0.3866, 0.5598, 0.4713], ["O", 0.4863, 0.3962, 0.8177], ["Ge", 0.031, 0.7671, 0.4556], ["Si", 0.223, 0.3837, 0.2025], ["O", 0.9334, 0.6374, 0.8269], ["Ge", 0.8437, 0.2206, 0.3511], ["Si", 0.5887, 0.5965, 0.7102], ["Si", 0.2197, 0.0276, 0.5229], ["O", 0.3098, 0.4448, 0.2844], ["Si", 0.1737, 0.9523, 0.1302], ["O", 0.1286, 0.0987, 0.462], ["O", 0.5976, 0.2663, 0.6606], ["O", 0.2751, 0.3978, 0.8622], ["Si", 0.8205, 0.4566, 0.3712], ["Si", 0.0831, 0.9772, 0.7178], ["O", 0.3492, 0.4573, 0.6623], ["O", 0.7126, 0.2893, 0.1628], ["O", 0.5848, 0.7778, 0.9729], ["Si", 0.0152, 0.1628, 0.741], ["Si", 0.6896, 0.214, 0.7401], ["O", 0.9305, 0.1646, 0.4458], ["Si", 0.5969, 0.3747, 0.7456], ["O", 0.1489, 0.5206, 0.4746], ["O", 0.1052, 0.4274, 0.2533], ["O", 0.8244, 0.4507, 0.2315], ["Si", 0.3112, 0.7724, 0.1657], ["O", 0.0619, 0.8825, 0.7972], ["Ge", 0.8168, 0.8751, 0.4546], ["O", 0.0883, 0.3066, 0.4416], ["O", 0.9565, 0.8873, 0.4646], ["O", 0.3067, 0.9607, 0.4483], ["Ge", 0.021, 0.531, 0.8187], ["Si", 0.1825, 0.4246, 0.9569], ["Si", 0.6023, 0.8203, 0.3513], ["Si", 0.5772, 0.9018, 0.9573], ["Si", 0.643, 0.6623, 0.9673], ["Si", 0.8241, 0.0405, 0.6535], ["O", 0.2279, 0.2584, 0.1882], ["O", 0.9009, 0.9849, 0.9269], ["Si", 0.4876, 0.0911, 0.0582], ["Si", 0.3659, 0.3802, 0.7654], ["Si", 0.7943, 0.9308, 0.873], ["O", 0.7755, 0.9714, 0.748], ["O", 0.9491, 0.2202, 0.844], ["O", 0.0803, 0.523, 0.6853], ["O", 0.5141, 0.9129, 0.3824], ["O", 0.7363, 0.5463, 0.4244], ["O", 0.4665, 0.0786, 0.6952], ["O", 0.1198, 0.5334, 0.9231], ["O", 0.601, 0.1255, 0.1157], ["O", 0.492, 0.5468, 0.2766], ["O", 0.6435, 0.1185, 0.8061], ["O", 0.2729, 0.8698, 0.0902], ["O", 0.9127, 0.2609, 0.2302], ["O", 0.787, 0.3402, 0.4126], ["O", 0.618, 0.474, 0.6724], ["Si", 0.3962, 0.1633, 0.6278], ["O", 0.0381, 0.2253, 0.6305], ["O", 0.1148, 0.0895, 0.7823], ["Si", 0.1154, 0.776, 0.2715], ["Si", 0.3046, 0.1474, 0.2199], ["O", 0.1067, 0.9713, 0.0145], ["O", 0.5968, 0.593, 0.0673], ["O", 0.9391, 0.4834, 0.42], ["O", 0.4629, 0.3776, 0.4104], ["O", 0.8213, 0.7469, 0.5053], ["O", 0.6023, 0.7352, 0.4495], ["O", 0.6105, 0.6097, 0.8446], ["O", 0.7841, 0.9932, 0.5336], ["O", 0.5818, 0.7542, 0.2323], ["O", 0.2345, 0.4361, 0.0797], ["O", 0.3984, 0.6876, 0.1115], ["O", 0.0483, 0.6931, 0.5729], ["O", 0.2031, 0.7073, 0.1955], ["Si", 0.9639, 0.3307, 0.9226], ["Si", 0.6513, 0.1925, 0.2214], ["O", 0.4991, 0.9611, 0.0518], ["O", 0.7236, 0.8712, 0.3456], ["O", 0.939, 0.4237, 0.8376], ["O", 0.1516, 0.9491, 0.6053], ["Si", 0.5272, 0.0621, 0.812], ["O", 0.0054, 0.7158, 0.3116], ["Si", 0.4116, 0.4824, 0.3585], ["Si", 0.3652, 0.5701, 0.607], ["Si", 0.1328, 0.5946, 0.5905], ["Ge", 0.0124, 0.9007, 0.9411], ["O", 0.3415, 0.2137, 0.3397], ["O", 0.4664, 0.6256, 0.6731], ["O", 0.5566, 0.2202, 0.312], ["O", 0.2035, 0.0641, 0.1889], ["O", 0.6989, 0.9482, 0.9647], ["Ge", 0.5141, 0.6425, 0.1793], ["O", 0.3569, 0.825, 0.2826], ["O", 0.6999, 0.3263, 0.8175], ["Si", 0.8717, 0.7189, 0.9147], ["Si", 0.049, 0.1996, 0.4912], ["O", 0.9588, 0.0442, 0.682]]}, "run_times": ["r²SCAN and HSE06 on the channel's crystal in our DFT code (8 atoms): 8 s on 16 vCPUs (Intel Xeon).", "melt, quench and vibrations of the glass with PET-MAD, 6 runs (120 atoms): 2,476 to 2,564 s each on 4 vCPUs (AMD EPYC).", "r²SCAN relaxation of the glass in our DFT code, 5 runs (120 atoms): 98 to 581 s each on 16 vCPUs (AMD EPYC, Intel Xeon).", "levels of the glass in our DFT code, once with HSE06 and twice with dielectric-dependent PBE0, 5 runs (120 atoms): 268 to 457 s each on 16 vCPUs (AMD EPYC, Intel Xeon).", "r²SCAN relaxation of the glass in our DFT code, with no result: 325 s on 16 vCPUs (AMD EPYC).", "melt and quench of the insulator on the channel with PET-MAD, 10 runs (285 atoms): 797 to 1,622 s each on 16 vCPUs (AMD EPYC, Intel Xeon).", "r²SCAN relaxation of the stack in our DFT code, 10 runs (381 atoms): 174 to 792 s each on 16 vCPUs (AMD EPYC, Intel Xeon)."]}